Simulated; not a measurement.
{"step": "Hf(N(CH3)2)(Cp)* → Hf(N(CH3)2)* + (Cp)*", "abbreviations": {"Cp": "cyclopentadienyl, C5H5"}, "face": "HfN(100)", "about": "Part of a network of reactions for the thermal atomic layer deposition of HfN on itself. The slab was cut from the crystal at rev-vdW-DF2's lattice (a = 4.529 Å), and is 6.9 Å thick, with its lowest 50% of atoms held and Hf and N outermost. In rev-vdW-DF2 it had the lowest surface energy of 6 endings with the film's own formula, of 6 low-index faces that aren't polar, each in its smallest cell. In rev-vdW-DF2's tests of this slab with Cl, CO and an adatom, a finer k-mesh than the energies' moved an energy of adsorption by up to 0.02 eV (1.1%), a wider cell (where the site was the same) by 0.01 eV (0.6%), and more held layers by 0.07 eV (3.0%), where the percentages are of those energies' mean size. Its low work function can bring the program's warning of density in the vacuum, but 7.5 Å more vacuum moved the energies of NH₃, NH₂ and Br by at most 0.001 eV (0.1% of their binding). Vibrations are taken on a rigid slab, so by the reduced mass the stretch of a bond to one of its N, other than H's, can be a quarter or more too low.", "method": "Plane-wave PAW DFT in our DFT code. rev-vdW-DF2 made the structures and vibrations, from starts that learned potentials proposed, and r²SCAN+rVV10, optB88-vdW and RPBE are single points on those structures. optB88-vdW is close kin to rev-vdW-DF2, so their agreement shows little, and RPBE has no dispersion, so it binds large fragments too weakly. A star marks what is adsorbed. Each fragment is alone in its cell on a clean face, where a film that grows is crowded and rough. Energies are electronic, with no zero-point energy unless they say so. The slab is Hf40N40, with its lowest 40 atoms held, in a cell of 1.03 nm² by 25 Å, with a dipole correction. Its k-mesh is 2×2 shifted for structures and 3×3 for energies, which are extrapolated from a Gaussian smearing of 0.2 eV. Each energy had a search for lower electronic states. rev-vdW-DF2's also tested for a magnet, and the other methods have spin only where it found one. Wavenumbers are with the slab held still, so by the reduced mass the stretch of a bond to one of its atoms is too low, by up to about half where that atom is much the lighter. Reactants and products are each at their lowest found, and apart, from runs that aren't among those timed here. Atoms count as bonded within 1.22 times the sum of their covalent radii plus 0.1 Å, and hollows of different stacking aren't told apart.", "search": "The learned potential PET-MAD began 64 scans, and refined the lowest. Another learned potential climbed from 32 copies of the lowest tops. DFT tried 2 of the lowest paths, and a lower one may exist. Moves between sites and conformers are taken to be faster than the step. One calculator jumped between all these structures, which is the likely cause of any warning on its trajectory's energy.", "known_errors": ["Against 15 barriers of small molecules on Ru, Rh, Ir and NiAl, derived from measurements (three are those of functionals that match molecular beams, one of them RPBE), the mean absolute error was 0.41 eV (46% of the mean size) in rev-vdW-DF2, 0.50 (55%) in r²SCAN+rVV10, 0.35 (39%) in optB88-vdW and 0.16 (18%) in RPBE. On average rev-vdW-DF2 put the 7 from the gas 0.56 eV (77%) too low, the 5 splittings on the surface 0.29 eV (31%) too low and the 3 recombinations 0.28 eV (22%) too high. In rev-vdW-DF2, 29 differences between them of over 0.2 eV (0.87 on average) were 58% off, and 86% had the right sign. So rev-vdW-DF2 missed our pass mark (0.2 eV and 25%, with differences under 50% off and 85% right in sign). RPBE met it. Trends between faces are barely tested. No measured case had a halogen, a precursor or a large ligand, or was on Mo or a silicide.", "In all 26 whole reactions that were checked against tabulated enthalpies (of metal halides, carbonyls and RuO₄), all four methods put the way from the gaseous precursor to the film too far uphill, by a mean 1.6 to 1.9 eV a molecule (47% to 57% of the mean size). Their spread doesn't show this error, and how it's shared among the steps is unknown.", "A random 162 steps were searched again on PET-MAD alone, about three times as hard and from another seed. In rev-vdW-DF2 its top was over 0.1 eV lower (about 14% of a typical barrier) in 24, and that much higher in 11. Only 10 of the lower ones were converged saddles that lead to the products, and those were at most 0.5 eV lower.", "As a test of the program alone, VASP made r²SCAN+rVV10 single points on the same structures for 1099 steps of smaller fragments without spin. Its barriers differed from our DFT code's by a mean 0.004 eV (0.6% of their mean size), and by at most 0.03."], "outcome": "The top is a saddle that was converged on DFT's forces, with a negative curvature along its mode. DFT relaxations from its two sides gave the structures before and after it. Those could stop at 0.05 eV/Å, so either may be a shelf and no true minimum.", "top_above_the_reactants_eV": {"rev-vdW-DF2": 1.92, "r²SCAN+rVV10": 2.04, "optB88-vdW": 1.82, "RPBE": 2.14, "range": "0.32 eV, 16% of their mean size (0.22 eV without RPBE)"}, "reaction_energy_eV": {"rev-vdW-DF2": 1.35, "r²SCAN+rVV10": 1.3, "optB88-vdW": 1.26, "RPBE": 1.52, "range": "0.26 eV, 19% of their mean size (0.09 eV without RPBE)", "signs": "agree"}, "rates": {"about": "By transition-state theory, at kT/h over the highest in free energy of the top and the two sides, with no tunnelling, diffusion or count of equivalent paths. Where two fragments meet, a constant is per site, and is to be multiplied by both coverages. The adsorbate's atoms vibrate harmonically on a rigid slab, with imaginary modes and those under 50 cm⁻¹ raised to that, which understates the entropy of what is loosely bound.", "°C": [200, 300, 400], "forward": {"rev-vdW-DF2_zero_point_change_to_the_top_eV": -0.05, "rev-vdW-DF2_prefactor_over_the_top_at_300_°C_per_s": "1.4e+13", "log10_rate_constant_per_s": {"rev-vdW-DF2": [-6.8, -3.3, -0.8], "r²SCAN+rVV10": [-8.0, -4.3, -1.6], "optB88-vdW": [-5.7, -2.3, 0.0], "RPBE": [-9.1, -5.2, -2.4], "range": [3.4, 2.9, 2.4], "range_without_RPBE": [2.3, 2.0, 1.6]}}, "backward": {"rev-vdW-DF2_zero_point_change_to_the_top_eV": -0.01, "rev-vdW-DF2_prefactor_over_the_top_at_300_°C_per_s": "2.4e+12", "log10_rate_constant_per_s": {"rev-vdW-DF2": [6.4, 7.4, 8.2], "r²SCAN+rVV10": [4.6, 6.0, 6.9], "optB88-vdW": [6.6, 7.6, 8.3], "RPBE": [5.8, 7.0, 7.8], "range": [2.0, 1.6, 1.4], "range_without_RPBE": [2.0, 1.6, 1.4]}}}, "in_rev-vdW-DF2": {"apart": {"Hf(N(CH3)2)(Cp)*": "Hf to 4 Hf and 1 N; N to 1 Hf; C to 1 Hf", "Hf(N(CH3)2)*": "Hf to 4 Hf and 1 N; N to 1 Hf", "(Cp)*": "C to 1 Hf (×2)"}, "along_the_path": {"before": {"eV_against_the_top_on_the_structures_mesh": -1.85, "parting_Hf1–C17_Å": 2.54, "bonded": "Hf to 4 Hf and 1 N; N to 1 Hf; C to 1 Hf"}, "top": {"eV_against_the_top_on_the_structures_mesh": 0.0, "parting_Hf1–C17_Å": 3.84, "bonded": "Hf to 4 Hf and 1 N; N to 1 Hf; C to 1 Hf (×2)"}, "after": {"eV_against_the_top_on_the_structures_mesh": -0.54, "parting_Hf1–C17_Å": 5.15, "bonded": "Hf to 4 Hf and 1 N; N to 1 Hf; C to 1 Hf (×2)"}}, "at_the_top": {"bonds_to_the_slab_Å": {"Hf1–N(s)": [2.1], "Hf1–Hf(s)": [3.02, 3.09, 3.1, 3.17], "N6–Hf(s)": [2.33], "C11–Hf(s)": [2.76], "C15–Hf(s)": [2.77]}, "own_bonds_Å": {"Hf1–N6": 2.18, "C2–N6": 1.47, "N6–C7": 1.47, "C11–C13": 1.41, "C13–C15": 1.42, "C15–C17": 1.43, "C11–C19": 1.44, "C17–C19": 1.4}, "bader_charge_e": -0.73, "bader_charges_e": {"Hf1": 0.76, "C2": 0.29, "N6": -1.22, "C7": 0.3, "C11": -0.21, "C13": -0.07, "C15": -0.23, "C17": -0.08, "C19": -0.16}, "work_function_eV": {"clean": 2.87, "with_it": 3.1}, "d_band_centre_of_the_bonded_atoms_when_clean_eV": 1.44, "largest_move_of_a_slab_atom_Å": 0.15, "wavenumbers_cm-1": "97i 49 66 69 73 85 115 144 147 150 169 194 223 227 234 258 359 473 582 598 661 666 705 799 813 820 833 879 984 996 1024 1038 1041 1054 1102 1103 1107 1198 1234 1334 1342 1364 1387 1399 1403 1416 1418 1436 1449 2790 2797 2895 2899 2986 2999 3031 3059 3077 3092 3098", "structure_Å": "Hf1 0.00 0.00 2.04; C2 -2.23 -1.92 2.94; H3 -2.77 -1.03 2.59; H4 -2.15 -1.88 4.04; H5 -2.83 -2.82 2.68; N6 -0.90 -1.96 2.30; C7 -0.09 -3.03 2.91; H8 -0.08 -2.95 4.01; H9 0.94 -2.98 2.53; H10 -0.52 -4.03 2.67; C11 4.81 2.91 2.65; H12 5.04 3.96 2.78; C13 5.75 1.85 2.70; H14 6.84 1.96 2.72; C15 5.05 0.62 2.69; H16 5.47 -0.36 2.90; C17 3.66 0.92 2.76; H18 2.85 0.19 2.81; C19 3.50 2.32 2.70; H20 2.56 2.86 2.82; Hf(s) 1.08 2.11 -0.06; Hf(s) 2.10 -0.93 -0.04; Hf(s) -1.99 1.10 -0.05; Hf(s) -0.98 -1.98 -0.03; N(s) 0.04 0.07 -0.06; Hf(s) 4.11 3.11 -0.01; Hf(s) 5.10 0.09 -0.03"}}, "run_times": ["a search for a fragment's poses with the learned potential PET-MAD (100 atoms): 852 s on 16 vCPUs (Intel Xeon).", "a search for a step's saddles with the learned potential PET-MAD (100 atoms): 4,210 s on 16 vCPUs (Intel Xeon).", "rev-vdW-DF2 search for a saddle and its ends in our DFT code, with the learned potential PET-MAD choosing the steps, 2 runs (100 atoms): 968 to 1,877 s each on 16 vCPUs (AMD EPYC).", "rev-vdW-DF2 relaxation of a slab in our DFT code (80 atoms): 41 s on 16 vCPUs (AMD EPYC).", "rev-vdW-DF2 single point on a slab in our DFT code, with a search for lower electronic states, 3 runs (80 to 100 atoms): 50 to 1,581 s each on 16 vCPUs (AMD EPYC, Intel Xeon).", "r²SCAN+rVV10 single point on a slab in our DFT code, with a search for lower electronic states, 2 runs (80 to 100 atoms): 185 to 281 s each on 16 vCPUs (AMD EPYC, Intel Xeon).", "optB88-vdW single point on a slab in our DFT code, with a search for lower electronic states, 2 runs (80 to 100 atoms): 68 to 78 s each on 16 vCPUs (AMD EPYC).", "RPBE single point on a slab in our DFT code, with a search for lower electronic states, 2 runs (80 to 100 atoms): 60 to 99 s each on 16 vCPUs (AMD EPYC, Intel Xeon).", "searches for saddles and their ends with a learned potential, and not DFT (100 atoms): 23 s on one shared H100.", "rev-vdW-DF2 force constants of an adsorbate by finite differences in our DFT code, 4 runs (100 atoms): 628 to 1,673 s each on 16 vCPUs (AMD EPYC, Intel Xeon)."]}